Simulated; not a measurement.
{"property": "binding of a point defect to a dislocation", "host": "SiC", "host_structure": "zinc-blende", "dislocation": "90° Shockley partial", "burgers_vector": "1/6⟨112⟩, 1.78 Å long", "line": "⟨110⟩", "glide_plane": "{111}", "core": "Si core", "form": "glide set, with the double-period reconstruction", "defect": "Ga in place of Si", "series": ["Substitutes for Si, and its vacancy, at the 90° Shockley partial (Si core; double period) in 3C-SiC, by defect", "Ga in place of Si at the dislocations of 3C-SiC, by dislocation"], "definition": "The defect's energy in the perfect crystal less that at its best place found at the core, each over the same cell without it, so that a positive value means attraction. The defect is defined by the atoms added and removed, and may take any shape. The main value has the Fermi level at the middle of each method's own gap, and on each side the charge that HSE06 makes stable there, among those found. The cores' own bands keep their filling.", "cell": "A periodic cell of 576 atoms, 12.3 Å long along the line, has two straight dislocations of opposite sign, joined by a ribbon of intrinsic stacking fault. Each lies 15 Å from the nearest other, and the cell was strained to cancel its mean stress, except along the line. The two cores are chemically unlike. One dislocation takes the defect.", "method": "Plane-wave PAW DFT in our DFT code, at 0 K, with no vibrations or spin–orbit coupling. Every run has a cutoff of 330 eV (the middle of its fade, and below the program's default for many elements) and Gaussian smearing of 0.01 eV. r²SCAN relaxed the structures, at its own lattice. The values in HSE06 and a dielectric-dependent r²SCAN hybrid (15.3% exact exchange, which is 1/ε∞ in r²SCAN) are single points on those. Each supercell's energy follows our DFT code's search for lower electronic states, magnetic ones included. The reference is a perfect supercell of 576 atoms with the same length along the line. Forces are under 0.02 eV/Å, at the k-point (¼, ¼, ¼). Charged cells have Kumagai and Oba's correction, with r²SCAN's static permittivity (a mean of 9.8), and the two cells are aligned by the potential at the atoms farthest from the cores. A charge counts only where our own test finds its carriers bound to the defect, and not spread through the cell or along a core. A carrier that only a hybrid's own relaxation would trap is missed.", "search": "At the core the learned potential PET-MAD made 64 relaxations, from unlike sites and from random leaps. At each charge of the main search another learned potential relaxed 43 starts. DFT relaxed 26 structures: the lowest of those and some sites picked for their strain or bonding, and at other charges its own lowest and some with a bond opened. The perfect crystal was searched likewise, with 3 in DFT.", "known_errors": "This kind of calculation missed its small check against measurements. In Si, r²SCAN binds neutral O 44% and neutral B 90% more strongly than measured, and neutral Au 53% more weakly, though measurements average over sites. A weaker check of sites, mostly against images of nitride alloys, passed with 9 of 10: in eight cases in GaN, AlN and diamond (four from one experiment) r²SCAN puts the solute on the observed side of the core, as its size alone would, and in GaN it picks the dislocation that gathers more Al, but not the one that gathers more Mg. Binding energies in other hosts, and the charge levels, are unchecked. In 15 repeats, a cell with 1.8 times the atoms changed r²SCAN's binding by 0.025 eV (3%) on average, and by up to 0.08 eV (20%) for a charged dopant in GaAs. In 5, a longer line changed it by 0.016 eV (1%) on average. In 29 random cases, two searches from different seeds, one twice as wide and neither with exchanges of atoms, gave main values within 0.05 eV in 25. For a vacancy and an interstitial in SiC they differed by 0.6 and 0.7 eV (19 and 66%). In 6 cases the energy at some charge differed by over 0.1 eV, so the other charges and the levels are less sure. On 67 bindings in 14 semiconductors, r²SCAN in VASP differed by 0.024 eV (2%) on average, and at most by 0.18 eV (43%), for Cu in InP. That leaves out five in which VASP ended in another spin state, and those in which it gave no value. In 58 tests of r²SCAN, PBEsol and RPBE on small cells, these settings gave forces within 0.5% of those at 600 eV with the default cores.", "charge": {"at_the_core": 1, "in_the_perfect_crystal": -1}, "binding_energy_eV": {"r²SCAN": 0.9, "HSE06": 1.15, "dielectric-dependent r²SCAN hybrid": 1.01}, "agreement": "All find attraction. They span 0.25 eV, or 25% of their mean size.", "by_charge": {"+3": {"r²SCAN at the core": "3 C at 1.90–1.96 Å, 0.0 μB, but not stable while the clean core is neutral, so the core itself may hold these carriers", "r²SCAN in the perfect crystal": "not calculated"}, "+2": {"r²SCAN at the core": "3 C at 1.92–1.95 Å, 1.0 μB, but not stable while the clean core is neutral, so the core itself may hold these carriers", "r²SCAN in the perfect crystal": "not calculated"}, "+1": {"r²SCAN at the core": "3 C at 1.92–1.94 Å, 0.0 μB", "r²SCAN in the perfect crystal": "leaves holes in a band"}, "0": {"r²SCAN at the core": "3 C at 1.95–1.98 Å, 1.0 μB", "r²SCAN in the perfect crystal": "4 C at 1.99–2.03 Å, 1.0 μB", "binding_eV": {"r²SCAN": 1.44, "HSE06": 1.7}}, "−1": {"r²SCAN at the core": "4 C at 2.04–2.07 Å, 0.0 μB", "r²SCAN in the perfect crystal": "4 C at 2.00 Å, 0.0 μB", "binding_eV": {"r²SCAN": 0.59, "HSE06": 0.62}}}, "charge_levels": {"about": "Transitions between the charges that count, in eV above the perfect crystal's valence edge, so with no shallow, hydrogen-like ones. HSE06 has only the charges that r²SCAN makes stable, or nearly so, in or near its gap, at the core or in the crystal. The core's are given only within the window in which the clean core stays neutral, as judged by the clean array's bands and by opening a bond to trap two carriers.", "r²SCAN": {"crystal's_gap": 1.72, "in_the_perfect_crystal": {"0/−1": 0.17}, "window": [0.52, 1.72], "at_the_core": {"+1/0": 1.01, "0/−1": 1.01}, "binding_eV_with_the_Fermi_level_at_the_window's_ends": [1.58, 0.59]}, "HSE06": {"crystal's_gap": 2.23, "in_the_perfect_crystal": {"0/−1": 0.25}, "window": [0.64, 2.23], "at_the_core": {"+1/−1": 1.38}, "binding_eV_with_the_Fermi_level_at_the_window's_ends": [2.09, 0.62]}}, "by_place": {"about": "r²SCAN's binding at each unlike place that it relaxed, with the charge −1 there and in the perfect crystal.", "columns": ["x from the core's middle (Å)", "y", "the clean site's volume (% over the crystal's)", "nearest atoms", "binding (eV)"], "rows": [[-0.4, -1.9, 9.2, "4 C at 2.04–2.07 Å", 0.59], [-0.2, -1.8, 7.7, "4 C at 1.99–2.13 Å", 0.43], [-3.2, -1.9, 4.9, "4 C at 2.02–2.05 Å", 0.41], [0.0, 0.8, 11.7, "3 C + 1 Si at 1.98–2.37 Å", 0.22], [-0.6, 0.8, 10.9, "3 C + 1 Si at 1.96–2.37 Å", 0.13], [6.9, -7.0, 0.2, "4 C at 1.99–2.00 Å", -0.01, "between the dislocations"], [2.1, 0.8, 13.9, "3 C + 1 Si at 1.98–2.35 Å", -0.02], [-1.2, 3.2, -5.2, "4 C at 1.96–1.98 Å", -0.39]]}, "structures_in_r²SCAN": {"about": "Of the main states. Atoms are given in Å from the guest, with z along the line, and at the core y normal to {111}. The crystal's nearest neighbours are 1.89 Å apart. A Löwdin charge depends on its basis, and suits only a comparison of the two places.", "clean_core": {"period_ang": 6.16, "in_6.16_ang_of_line": {"rings_of_3_4_5_or_7_atoms": {"5": 4, "7": 8}, "atoms_without_their_four_usual_neighbours": {"Si bonded to 3 C and 1 Si": 4}}, "shortest_and_longest_bonds_ang": {"Si–C": [1.84, 2.04], "Si–Si": [2.34, 2.34]}, "least_and_greatest_bond_angle_deg": [94, 134]}, "at_the_core": {"ang_from_the_core's_middle": 0.8, "side": "the extra half-plane's (compressed)", "clean_site's_Voronoi_volume_percent_over_the_crystal's": 11.7, "clean_site's_neighbours": {"C": 3, "Si": 1}, "electron's_potential_energy_at_the_clean_site_over_the_far_atoms'_eV": 0.21, "nearest_atoms": "3 C at 1.92–1.94 Å", "ang_off_its_site": 0.4, "host_atoms_that_moved_over_0.3_bonds": 0, "Lowdin_charge_e": 0.57, "moment_added_to_the_cell_muB": 0.0, "charge_correction_eV": 0.09, "atoms": ["Ga 0.00 0.00 0.00", "C -0.10 1.92 0.07", "C -0.53 -0.81 -1.68", "C 0.61 -0.85 1.64", "Si -2.43 -0.11 -1.42", "Si 2.32 -0.15 1.69", "Si -0.41 0.01 2.90", "Si 2.55 0.00 -1.44", "Si 1.66 2.44 0.12", "Si -0.93 2.46 -1.48", "Si -0.16 -2.66 -1.50", "Si -2.50 0.02 1.79", "Si 0.09 -2.64 1.63", "Si -0.95 2.49 1.61", "C 3.08 -0.79 0.10", "C -3.14 -0.75 0.17", "C 0.89 -3.25 0.03"]}, "in_the_perfect_crystal": {"nearest_atoms": "4 C at 2.00 Å", "ang_off_its_site": 0.0, "host_atoms_that_moved_over_0.3_bonds": 0, "Lowdin_charge_e": 0.53, "moment_added_to_the_cell_muB": 0.0, "charge_correction_eV": 0.1, "atoms": ["Ga 0.00 0.00 0.00", "C 0.94 -0.67 1.63", "C 0.94 -0.67 -1.63", "C 0.00 2.00 0.00", "C -1.88 -0.67 0.00", "Si 0.01 -0.01 3.08", "Si 0.01 -0.01 -3.08", "Si 1.77 2.53 0.00", "Si -1.79 -2.51 0.00", "Si -2.68 -0.01 1.53", "Si 2.66 -0.01 1.55", "Si -0.88 2.53 1.53", "Si 0.90 -2.51 1.55", "Si 2.66 -0.01 -1.55", "Si 0.90 -2.51 -1.55", "Si -2.68 -0.01 -1.53", "Si -0.88 2.53 -1.53"]}}, "run_times": ["r²SCAN relaxation of the host alone in the dipole's cell, with a search for lower electronic states, in our DFT code (576 atoms): 19 s on one H100.", "a search of a defect's sites and shapes, with the learned potential PET-MAD, 2 runs (576 atoms): 236 to 441 s each on 16 vCPUs (AMD EPYC).", "r²SCAN relaxation of the defect in the dipole's cell, with a search for lower electronic states, in our DFT code, 26 runs (576 atoms): 18 to 86 s each on one H100.", "relaxations with a learned potential, and not DFT, 8 runs (576 atoms): 3 to 16 s each on one shared H100.", "r²SCAN relaxation of the host after the guest has left, in the dipole's cell, with a search for lower electronic states, in our DFT code (576 atoms): 39 s on one H100.", "HSE06 single point of the defect in the dipole's cell, with a search for lower electronic states, in our DFT code, 5 runs (576 atoms): 30 to 39 s each on one H100.", "HSE06 single point of the host alone in the dipole's cell, with a search for lower electronic states, in our DFT code (576 atoms): 29 s on one H100.", "r²SCAN relaxation of carriers that the clean core traps, in the dipole's cell, with a search for lower electronic states, in our DFT code, 2 runs (576 atoms): 20 to 21 s each on one H100.", "HSE06 single point of carriers that the clean core traps, in the dipole's cell, with a search for lower electronic states, in our DFT code (576 atoms): 29 s on one H100.", "dielectric-dependent r²SCAN hybrid single point of the defect in the dipole's cell, with a search for lower electronic states, in our DFT code (576 atoms): 49 s on one H100.", "dielectric-dependent r²SCAN hybrid single point of the host alone in the dipole's cell, with a search for lower electronic states, in our DFT code (576 atoms): 43 s on one H100.", "r²SCAN relaxation of the host alone in the perfect supercell, with a search for lower electronic states, in our DFT code (576 atoms): 245 s on 16 vCPUs (AMD EPYC).", "r²SCAN relaxation of the defect in the perfect supercell, with a search for lower electronic states, in our DFT code, 3 runs (576 atoms): 18 to 49 s each on one H100.", "HSE06 single point of the defect in the perfect supercell, with a search for lower electronic states, in our DFT code, 2 runs (576 atoms): 30 to 34 s each on one H100.", "HSE06 single point of the host alone in the perfect supercell, with a search for lower electronic states, in our DFT code (576 atoms): 29 s on one H200.", "dielectric-dependent r²SCAN hybrid single point of the defect in the perfect supercell, with a search for lower electronic states, in our DFT code (576 atoms): 46 s on one H100.", "dielectric-dependent r²SCAN hybrid single point of the host alone in the perfect supercell, with a search for lower electronic states, in our DFT code (576 atoms): 36 s on one H200."]}